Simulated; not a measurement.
{"formula": "BaLa2Zn3", "space_group": "P4/mmm", "property": "orbital make-up of the electronic states", "method": {"name": "r²SCAN, with Löwdin's projections of the states", "program": "our DFT code", "known_error": "In our tests on 61 crystals, our DFT code and VASP agreed within 0.05 eV on a centre and 1 point on a share nine times in ten, but another choice of orbitals often changes a share by 10 to 60% of itself, and typically moves a centre by 0.1 eV, or by 0.3 for an early metal's d and 0.7 for a metal's p."}, "notes": ["Our DFT code projects the states on free atoms' orbitals, made orthogonal by Löwdin's method, and our own script averages over energy, so counts and shares are approximate.", "A shell's centre is the mean energy of the middle 80% of its filled states, over all its element's atoms, and its marks are the means around their 10% and 90% points. Its count includes its share of the bonds, so a formally empty shell has one too.", "In our tests against measurement (in arXiv:1505.05245 and arXiv:2007.11150), r²SCAN put the d states of Zn and Cd 1.6 to 3.2 eV too high.", "Energies are from the Fermi level, and states are counted down to −12 eV, or −17 for Ba 5p, La 5d and Zn 3d. A shell may have gaps between its marks, so its centre is a mean and needn't be a level. Weight in a distant band can pull a mark far out, and the centre too.", "Densities of states are of both spins, and are converged to about 5%, except beside narrow peaks and in dips. Those at the Fermi level are averaged over about 0.1 eV, so beside a steep edge they take in its tail.", "The rest of the states lies in shells that aren't named, such as most elements' outer s, or in no orbital, as between the atoms. Most metals' empty p shells aren't projected on, so their neighbours' counts and shares take in part of that weight.", "The empty d shell of Ba is projected on for the shares, and not for the counts.", "The d shells of Ba and La are wide enough to take in part of the neighbours' states, so their weight in the filled states and at the Fermi level can be too high.", "The f shell of La is empty in the free atom, so its count is mixed in from other states, and its weight in the filled states and at the Fermi level depends much on the projection.", "These states are calculated without spin–orbit coupling, which would split Ba 5p."], "values": {"filled_shells": {"Ba 5p": {"electrons_per_atom": 6.0, "centre_eV": -14.17, "lower_mark_eV": -14.6, "upper_mark_eV": -13.8}, "La 5d": {"electrons_per_atom": 2.8, "centre_eV": -1.53, "lower_mark_eV": -4.2, "upper_mark_eV": -0.2}, "La 4f": {"electrons_per_atom": 0.2, "centre_eV": -0.88, "lower_mark_eV": -3.9, "upper_mark_eV": -0.1}, "Zn 3d": {"electrons_per_atom": 10.0, "centre_eV": -7.19, "lower_mark_eV": -7.3, "upper_mark_eV": -7.1}}, "states_at_the_fermi_level_per_eV_per_atom": 0.7, "mean_states_per_eV_per_atom_in_ranges_from_the_fermi_level": {"−1.5 to 0 eV": 0.79, "−0.3 to 0 eV": 0.79, "0 to 0.3 eV": 0.92, "0 to 1.5 eV": 0.95}, "shares_at_the_fermi_level_percent": {"La 5d": 50, "Ba 5d": 19, "La 4f": 6, "Zn 3d": 1, "the rest": 25}, "states_at_the_fermi_level_per_eV_per_atom_of_its_element": {"Ba 5d": 0.78, "La 5d": 1.04, "La 4f": 0.13, "Zn 3d": 0.011}}, "structure": {"cell": {"a": 3.847, "c": 11.596}, "sites": [["Ba", "1a", 0, 0, 0], ["La", "2g", 0, 0, 0.3439], ["Zn", "1d", 0.5, 0.5, 0.5], ["Zn", "2h", 0.5, 0.5, 0.1962]], "relaxed_in": "r²SCAN", "starting_structure": "a calculated one from the Alexandria database"}, "ground_state": {"method": "r²SCAN", "program": "our DFT code", "energy_above_hull_meV_per_atom": 39, "magnetic_order": "none"}, "notes_on_the_results": {"notes": ["Within 1.5 eV of the Fermi level the density of states, per eV and atom and averaged over about 0.1 eV, is highest (1.72) at +1.35 eV. Within 1.5 eV of the Fermi level it is lowest (0.40) at the lower end of that range."]}, "run_times": {"this_property": ["Our DFT code, r²SCAN single point with density of states, 2 runs (6 atoms, 243 k-points, 1,734-point k-mesh for the density of states): 33 to 34 s each on 4 vCPUs (AMD EPYC).", "Of these, the runs added for the analysis of the shells (methods run: r²SCAN) used 2.3 vCPU-minutes.", "Of these, the runs added for the analysis of the Fermi level (methods run: r²SCAN) used 2.2 vCPU-minutes.", "A calculation may also rest on runs that weren't added for it."]}}